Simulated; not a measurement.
{"formula": "La3P2Se", "space_group": "P-3m1", "property": "plasma frequency and Fermi velocity", "method": {"name": "r²SCAN+rVV10", "program": "The DFT code and BoltzTraP2 26.3.1", "known_error": "In our tests on 28 metals, its plasma frequencies missed the measured ones by 13% in the median and were mostly too high, most of all in the magnets Fe and FeSn, at 1.7 and 2.6 times the measured."}, "notes": ["BoltzTraP2 interpolated the bands from 362 irreducible k-points. The sums over the Fermi surface are at 300 K, without spin–orbit coupling. The plasma frequency is Drude's, unscreened. All electrons are taken to have one mean free path λ, which isn't calculated. Correlations that make electrons heavier are left out."], "values": {"plasma_frequency_eV": 3.33, "rms_fermi_velocity_1e5_m_per_s": 6.68, "resistivity_times_mean_free_path_1e-16_ohm_m2": 30.2, "lowest_plasma_frequency_eV": 2.47, "highest_plasma_frequency_eV": 3.69, "resistivity_times_mean_free_path_along_best_axis_1e-16_ohm_m2": 25.0, "resistivity_times_mean_free_path_along_worst_axis_1e-16_ohm_m2": 52.3}, "structure": {"cell": {"a": 4.274, "c": 10.548}, "sites": [["La", "1a", 0, 0, 0], ["La", "2d", "1/3", "2/3", 0.319], ["P", "2d", "1/3", "2/3", 0.8327], ["Se", "1b", 0, 0, 0.5]], "relaxed_in": "r²SCAN+rVV10", "starting_structure": "a calculated one from the Open Quantum Materials Database"}, "ground_state": {"method": "r²SCAN+rVV10", "program": "dft", "energy_above_hull_meV_per_atom": 0, "magnetic_order": "none"}, "notes_on_the_results": {"notes": ["The plasma frequency is 3.69 eV in the ab plane and 2.47 along c, with a root mean square of 3.33. On their own k-mesh, these sums have 0.26 states per eV and atom at the Fermi level.", "The resistivity times λ is 25.0 × 10⁻¹⁶ Ω m² in the ab plane and 52.3 along c, with a harmonic mean of 30.2."]}, "run_times": {"this_property": ["r²SCAN+rVV10 single point with band energies, 2 runs (6 atoms, 243 k-points): 10 s (bands at 68 k-points) and 13 s (bands at 119 k-points) on 4 vCPUs (AMD EPYC).", "r²SCAN+rVV10 single point with band energies, 3 runs (6 atoms, 243 k-points): from 8 s (bands at 362 k-points) to 11 s (bands at 320 k-points) on 16 vCPUs (AMD EPYC), summing to 28 s.", "BoltzTraP2, band interpolation and Boltzmann transport, 3 runs (6 atoms, 2 bands): from 3 s (68 irreducible k-points) to 4 s (362 irreducible k-points) on 4 vCPUs (AMD EPYC), summing to 10 s.", "Together these used 9.7 vCPU-minutes."]}}